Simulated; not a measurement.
{"formula": "YInO3", "space_group": "P6_3cm", "property": "relaxed structure and ground state", "method": {"name": "B3LYP", "program": "dft", "in_general": "The crystal is relaxed with density functional theory in a plane-wave PAW code, using B3LYP, a hybrid functional that was fitted to molecules, with a fifth of exact exchange, with spin. DFT starts from a learned potential's guess (PET-MAD or PET-OMat) where that lies near the starting structure, and from the starting structure too where the guess goes far. A few collinear magnetic orders are tried wherever a moment survives, and the relaxation keeps the starting symmetry unless such an order lowers it. All this is at 0 K, for perfectly ordered crystals, without zero-point energy, spin–orbit coupling, a Hubbard U or long-range dispersion forces. Here r²SCAN relaxes each crystal first and searches its magnetic orders. B3LYP then relaxes it again on a coarser k-mesh, and its energy is corrected to the usual mesh by the change that r²SCAN shows between the two. In HSE06, where we tested it, that leaves an error of about 2 meV per atom in an insulator, and up to 20 in a metal. Where both functionals give a crystal no moments and a gap of over 0.15 eV, and r²SCAN shows that the coarser mesh displaces its structure, that is corrected in the same way."}, "structure": {"cell": {"a": 6.336, "c": 12.353}, "sites": [["Y", "2a", 0, 0, 0], ["Y", "4b", "1/3", "2/3", 0.0341], ["In", "6c", 0.3334, 0, 0.2693], ["O", "2a", 0, 0, 0.3011], ["O", "4b", "1/3", "2/3", 0.2423], ["O", "6c", 0.307, 0, 0.0982], ["O", "6c", 0.3613, 0, 0.4388]], "relaxed_in": "B3LYP", "starting_structure": "a measured one from the Crystallography Open Database", "before_relaxation": {"space_group": "P6_3cm", "cell": {"a": 6.26, "c": 12.249}, "sites": [["Y", "2a", 0, 0, 0], ["Y", "4b", "1/3", "2/3", 0.0312], ["In", "6c", 0.334, 0, 0.2664], ["O", "2a", 0, 0, 0.2803], ["O", "4b", "1/3", "2/3", 0.2344], ["O", "6c", 0.309, 0, 0.0966], ["O", "6c", 0.3679, 0, 0.4361]]}}, "values": {"volume_Å3_per_atom": 14.32, "density_g_per_cm3": 5.84, "formation_energy_eV_per_atom": -2.822, "band_gap_eV": 3.83, "least_direct_gap_eV": 4.1, "magnetic_order": "none"}, "measured": ["Measured at an unlisted temperature: a = 6.260 Å and c = 12.249 Å (Pistorius and Kruger, Journal of Inorganic and Nuclear Chemistry 38, 1471, 1976; COD 4031663). The relaxed volume is 3.3% larger. In the measured cell, the relaxed fractional coordinates put every atom within 0.21 Å of its measured place."], "notes_on_the_results": {"notes": ["Relaxed YInO₃: space group P6_3cm, 30 atoms in the primitive cell, 14.32 Å³ per atom, 5.84 g/cm³", "Neighbours: Y1 and Y2 have 7 O at 2.29 to 2.57 Å. In has 5 O at 2.10 to 2.15 Å [InO₅ trigonal bipyramid]. O1 and O2 have 3 In at 2.14 to 2.15 Å and 1 Y at 2.46 to 2.57 Å. O3 and O4 have 1 In at 2.10 to 2.12 Å and 3 Y at 2.29 to 2.41 Å. The shortest Y–In distance is 3.55 Å, In–In 3.66 Å and Y–Y 3.66 Å.", "DFT ends in this structure both from the starting structure and from a learned potential's guess. Those two relaxations were in r²SCAN, from whose result B3LYP went on.", "Formation energy: −2.822 eV per atom, from hcp Y (space group P6_3/mmc, antiferromagnetic in the lowest state that our search found in B3LYP, unlike the real metal), tetragonal In (space group I4/mmm) and O₂ molecules.", "Magnetism: no moments.", "r²SCAN had relaxed the crystal to 14.01 Å³ per atom.", "Band gap (B3LYP): 3.83 eV, indirect, from a point near k = (0.38, 0, 0) to Γ. The least direct gap is 4.10 eV, at Γ. On this structure r²SCAN's gap is 2.55 eV, and its least direct gap is 2.77 eV. Here k is in the reciprocal axes of the conventional cell."]}, "run_times": {"this_calculation": ["r²SCAN single point, 5 runs (30 atoms): from 16 s (32 k-points, spin-polarised) to 53 s (108 k-points) on 4 vCPUs, summing to 2.2 min.", "r²SCAN relaxation, 2 runs (30 atoms, 32 k-points, 5 steps): 6 to 7 s each on 16 vCPUs (AMD EPYC).", "B3LYP relaxation (30 atoms, 18 k-points, 5 steps): 77 s on 16 vCPUs (AMD EPYC).", "r²SCAN single point with band energies (30 atoms, 32 k-points, bands at 40 k-points): 22 s on 16 vCPUs (Intel Xeon).", "r²SCAN single point with band energies (30 atoms, 32 k-points, bands at 13 k-points): 17 s on 4 vCPUs (AMD EPYC).", "B3LYP single point with band energies (30 atoms, 32 k-points, bands at 1 k-point): 50 s on 16 vCPUs (AMD EPYC).", "Together these used 53 vCPU-minutes."]}}